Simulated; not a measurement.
{"formula": "Ba2GdInSe5", "space_group": "Cmc2_1", "property": "relaxed structure and ground state", "method": {"name": "PBE0", "program": "dft", "in_general": "The crystal is relaxed with density functional theory in a plane-wave PAW code, using PBE0, a hybrid functional with a quarter of exact exchange, with spin. DFT starts from a learned potential's guess (PET-MAD or PET-OMat) where that lies near the starting structure, and from the starting structure too where the guess goes far. A few collinear magnetic orders are tried wherever a moment survives, and the relaxation keeps the starting symmetry unless such an order lowers it. All this is at 0 K, for perfectly ordered crystals, without zero-point energy, spin–orbit coupling, a Hubbard U or long-range dispersion forces. Here r²SCAN relaxes each crystal first and searches its magnetic orders. PBE0 then relaxes it again on a coarser k-mesh, and its energy is corrected to the usual mesh by the change that r²SCAN shows between the two. In HSE06, where we tested it, that leaves an error of about 2 meV per atom in an insulator, and up to 20 in a metal. Where both functionals give a crystal no moments and a gap of over 0.15 eV, and r²SCAN shows that the coarser mesh displaces its structure, that is corrected in the same way."}, "values": {"volume_Å3_per_atom": 30.56, "density_g_per_cm3": 5.68, "formation_energy_eV_per_atom": -1.866, "band_gap_eV": 2.75, "least_direct_gap_eV": 2.75, "magnetic_order": "antiferromagnetic", "net_spin_moment_μB_per_formula_unit": 0.0, "largest_atomic_spin_moment_μB": 7.0}, "structure": {"cell": {"a": 4.295, "b": 19.076, "c": 13.43}, "sites": [["Ba", "4a", 0, 0.1169, 0], ["Ba", "4a", 0, 0.1309, 0.3656], ["Gd", "4a", 0, 0.2108, 0.6614], ["In", "4a", 0, 0.4457, 0.244], ["Se", "4a", 0, 0.0503, 0.6321], ["Se", "4a", 0, 0.2906, 0.0199], ["Se", "4a", 0, 0.3133, 0.311], ["Se", "4a", 0, 0.3564, 0.6797], ["Se", "4a", 0, 0.4961, 0.9127]], "relaxed_in": "PBE0", "starting_structure": "a measured one from the Crystallography Open Database", "before_relaxation": {"space_group": "Cmc2_1", "cell": {"a": 4.269, "b": 18.79, "c": 13.269}, "sites": [["Ba", "4a", 0, 0.1166, 0], ["Ba", "4a", 0, 0.1319, 0.3678], ["Gd", "4a", 0, 0.2109, 0.664], ["In", "4a", 0, 0.4485, 0.2447], ["Se", "4a", 0, 0.0491, 0.6321], ["Se", "4a", 0, 0.2909, 0.0217], ["Se", "4a", 0, 0.3138, 0.314], ["Se", "4a", 0, 0.3581, 0.6814], ["Se", "4a", 0, 0.495, 0.9157]]}}, "measured": ["Measured at 153 K: a = 4.269 Å, b = 18.790 Å and c = 13.269 Å (Yin et al., Inorganic Chemistry, 2012; COD 4329521). The relaxed volume is 3.4% larger. In the measured cell, the relaxed fractional coordinates put every atom within 0.06 Å of its measured place."], "notes_on_the_results": {"notes": ["Relaxed Ba₂GdInSe₅: space group Cmc2_1, 18 atoms in the primitive cell, 30.56 Å³ per atom, 5.68 g/cm³", "Neighbours: Ba1 and Ba2 have 8 Se at 3.27 to 3.90 Å [more Se from 4.67 Å]. Gd has 6 Se at 2.79 to 3.09 Å [GdSe₆ octahedron, uneven bonds, angles 85 to 97°]. In has 4 Se (1 at 2.52, 2 at 2.62 and 1 at 2.68 Å) [InSe₄, with angles of 97, 103, 110 and 120°]. Se1 has 2 In at 2.62 Å (110° apart), 1 Gd at 3.09 Å and 2 Ba at 3.65 and 3.90 Å. Se2 has 2 Gd at 2.87 Å (97° apart) and 3 Ba (1 at 3.32 and 2 at 3.34 Å). Se3 has 1 In at 2.68 Å, 2 Gd at 2.98 Å and 3 Ba (1 at 3.56 and 2 at 3.58 Å). Se4 has 1 Gd at 2.79 Å and 4 Ba (2 at 3.27 and 2 at 3.30 Å). Se5 has 1 In at 2.52 Å and 4 Ba (2 at 3.30 and 2 at 3.36 Å). The shortest Gd–In distance is 3.84 Å.", "Formation energy: −1.866 eV per atom, from bcc Ba (space group Im-3m), ferromagnetic hcp Gd (space group P6_3/mmc), tetragonal In (space group I4/mmm) and trigonal Se (space group P3_121).", "Magnetism: undecided, since PBE0 can't rank its best parallel and opposed orders. The results here are for the one that is antiferromagnetic, with no net moment. Spins are opposed in all of the Gd–Gd pairs at 4.29 Å. The spins form (110) layers 1.8 to 2.4 Å apart, two up and two down. The moments within atomic spheres, whose radii are about 0.4 of each atom's shortest bond and so grow with it, are Gd ±7.00 μB. r²SCAN searched the magnetic orders from seven collinear starts, and its best with opposed spins was then relaxed in PBE0, as were parallel spins. In PBE0 it lies 0.3 meV per Gd below them, which is too little to rank them. The order that can't be ranked against this one has a net moment. In r²SCAN itself, the best order with opposed spins lies 0.9 meV per Gd below parallel spins.", "r²SCAN had relaxed the crystal to 30.62 Å³ per atom.", "Band gap (PBE0): 2.75 eV, direct. That is in the zone of the magnetic cell, which is twice as large as the crystal's primitive cell and folds its bands. On this structure r²SCAN's gap is 1.65 eV, and direct."]}, "run_times": {"this_calculation": ["r²SCAN single point, 8 runs (spin-polarised): from 18 s (18 atoms, 10 k-points, light settings) to 50 s (18 atoms, 20 k-points) on 4 vCPUs, summing to 3.9 min.", "r²SCAN single point, 9 runs (spin-polarised): from 23 s (36 atoms, 10 k-points, light settings) to 1.9 min (36 atoms, 40 k-points) on 16 vCPUs, summing to 8.2 min.", "r²SCAN relaxation (18 atoms, 20 k-points, spin-polarised, 5 steps): 43 s on 16 vCPUs (AMD EPYC).", "PBE0 single point, 2 runs (36 atoms, spin-polarised): 25 s (4 k-points) and 2.0 min (6 k-points) on 32 vCPUs (AMD EPYC).", "PBE0 single point (18 atoms, 12 k-points, spin-polarised): 2.1 min on 16 vCPUs (Intel Xeon).", "PBEsol+U single point, 2 runs (spin-polarised): 18 s (18 atoms, 10 k-points) and 28 s (36 atoms, 4 k-points) on 4 vCPUs (AMD EPYC).", "PBE0 single point (36 atoms, 6 k-points, spin-polarised): 17 min on 32 vCPUs (AMD EPYC).", "PBE0 single point (18 atoms, 12 k-points, spin-polarised): 5.4 min on 16 vCPUs (AMD EPYC).", "PBE0 relaxation (36 atoms, 6 k-points, spin-polarised, 6 steps): 3.9 min on 32 vCPUs (AMD EPYC).", "PBE0 relaxation (18 atoms, 12 k-points, spin-polarised, 5 steps): 3.4 min on 16 vCPUs (AMD EPYC).", "r²SCAN single point with band energies, 2 runs (36 atoms, 40 k-points, spin-polarised): 72 s (bands at 7 k-points) and 6.9 min (bands at 64 k-points) on 16 vCPUs.", "Together these used 20 vCPU-hours."]}}